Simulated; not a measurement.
{"formula": "LiSr2US5", "space_group": "Cmc2_1", "property": "effective masses", "method": {"name": "r²SCAN without spin–orbit coupling or phonons, as the bare bands' conductivity masses, averaged over each edge's carriers at 300 K", "program": "The DFT code and BoltzTraP2 26.3.1"}, "notes": ["A carrier's mass is the harmonic mean over directions.", "The distance to the next band is the least at one k-point, among the states within 0.1 eV of the edge.", "The moments are held in their order, which a real crystal may have lost at 300 K. Another order, even of nearly the same energy, can halve or double a heavy mass.", "Values are capped at 50 mₑ. A heavier mass is only rough, and the interpolation's noise can make it far too light.", "In reality an actinide's 5f bands are much changed by spin–orbit coupling and by correlation, which are left out, so the figures for any edge that is made of them are only a rough guide.", "The remaining notes are on the crystal's structure and ground state.", "A partly filled 5f shell has several states in r²SCAN, and a calculation can end in one that is up to 0.1 eV per atom above the lowest, with another gap and another ranking of the magnetic orders.", "The ground state's moments on uranium are the spins alone, without the orbital moments that spin–orbit coupling brings. The real moments on uranium, and their order, may be quite different, or they may vanish.", "r²SCAN puts the filled 5f levels of uranium too high and the empty ones too low, so the real gap may be much wider than r²SCAN's.", "With spin–orbit coupling a gap in r²SCAN is usually too narrow, so it needn't be nearer the real one than the gap without.", "r²SCAN can choose the wrong magnetic order, or give one to a crystal that really has none."], "caution": "Some of these results are doubtful; see the notes after them.", "values": {"electron_mass_mₑ": 14, "electron_masses_by_direction_mₑ": {"along c": 8.9, "along a": 10, "along b": "over 50"}, "electron_density_of_states_mass_mₑ": 8.6, "effective_density_of_conduction_states_at_300_K_per_cm3": 6.3e+20, "distance_to_the_next_conduction_band_of_its_spin_eV": 0.0, "hole_mass_mₑ": "over 50", "hole_masses_by_direction_mₑ": {"along b": "over 50", "along c": "over 50", "along a": "over 50"}, "hole_density_of_states_mass_mₑ": 20, "effective_density_of_valence_states_at_300_K_per_cm3": 2.2e+21, "distance_to_the_next_valence_band_of_its_spin_eV": 0.0}, "structure": {"cell": {"a": 4.093, "b": 17.034, "c": 12.639}, "sites": [["Li", "4a", 0, 0.0569, 0], ["Sr", "4a", 0, 0.3807, 0.1348], ["Sr", "4a", 0, 0.4084, 0.7724], ["U", "4a", 0, 0.2857, 0.4239], ["S", "4a", 0, 0, 0.6684], ["S", "4a", 0, 0.1355, 0.4453], ["S", "4a", 0, 0.2029, 0.0584], ["S", "4a", 0, 0.2248, 0.7842], ["S", "4a", 0, 0.431, 0.396]], "relaxed_in": "r²SCAN", "starting_structure": "a calculated one from the Alexandria database"}, "ground_state": {"method": "r²SCAN", "program": "dft", "energy_above_hull_meV_per_atom": 30, "magnetic_order": "antiferromagnetic"}, "notes_on_the_results": {"notes": ["Electrons: 8.89 mₑ along c, 10.3 along a and 110 along b, with a harmonic mean of 13.8. Their density-of-states mass, with all bands and valleys, is 8.59 mₑ. At the edge's own wavevector, the next band of its spin lies 0.11 eV higher. Among the states within 0.1 eV of the edge, that vertical distance falls to zero.", "Holes: 120 mₑ along b, 180 along c and 190 along a, with a harmonic mean of 160. Their density-of-states mass, with all bands and valleys, is 19.8 mₑ. At the edge's own wavevector, the next band of its spin lies 0.02 eV lower. Among the states within 0.1 eV of the edge, that vertical distance falls to zero.", "The gap of these bands, 1.10 eV, is well under HSE06's, 2.04, so their edges may be other states than the real ones, or have other shapes.", "The magnetic cell is twice as large as the crystal's primitive cell. That folds the bands, so the next band can be the same one, brought from another wavevector.", "The remaining notes are on the crystal's structure and ground state.", "The ground state's band edges weren't searched for again with spin–orbit coupling, so its gap with that may be too wide."], "on_the_method": {"known_error": "We have no test on magnets or on bands as narrow as its electrons' and holes', whose masses depend strongly on the functional, and whose real carriers often hop as small polarons."}}, "run_times": {"this_property": ["r²SCAN single point with band energies, 5 runs (36 atoms, 72 k-points, spin-polarised): from 1.8 min (bands at 24 k-points) to 19 min (bands at 320 k-points) on 16 vCPUs, summing to 41 min.", "BoltzTraP2, band interpolation and Boltzmann transport (36 atoms, 28 bands, 290 irreducible k-points): 5 s on 4 vCPUs (Intel Xeon).", "Together these used 11 vCPU-hours."]}}